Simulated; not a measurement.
{"formula": "Si2TeSe3", "space_group": "Cm", "property": "lattice thermal conductivity", "of": {"temperature_K": 300}, "method": {"name": "the phonons' Boltzmann equation by relaxation times, with three-phonon and isotope scattering, and wave-like tunnelling between branches, on forces from r²SCAN+rVV10", "program": "The DFT code and phono3py 4.13, with our own scripts for the force constants", "known_error": "In our tests near 300 K, some in PBEsol, crystals that were too anharmonic for this method or had imaginary modes came out at 0.3 to 4 times the measured value."}, "notes": ["Te and Se are ordered here on sites with like surroundings, over which a real sample may mix them at random. The conductivity is the ordered model's. Scattering by disorder is left out, so the disordered alloy's may be several times lower, above all where it mixes unlike masses.", "An element's sites are numbered in the order in which the structure lists them.", "Wavevectors q are in the reciprocal axes of the conventional cell.", "The values leave out spin–orbit coupling.", "The remaining notes are on the crystal's structure and ground state.", "The gap in r²SCAN+rVV10 is typically 20 to 30% too narrow, by our tests."], "caution": "Some of these results are doubtful; see the notes after them.", "values": {"conductivity_W_per_m_K": null}, "structure": {"cell": {"a": 11.356, "b": 5.985, "c": 6.254, "beta": 122.02}, "sites": [["Si", "4b", 0, 0.2455, 0], ["Te", "2a", 0.3642, 0, 0.6309], ["Se", "2a", 0.1269, 0, 0.9208], ["Se", "2a", 0.6197, 0, 0.3191], ["Se", "2a", 0.88, 0, 0.0957]], "relaxed_in": "r²SCAN+rVV10", "starting_structure": "a calculated one from the Open Quantum Materials Database"}, "ground_state": {"method": "r²SCAN+rVV10", "program": "dft", "energy_above_hull_meV_per_atom": 31, "magnetic_order": "none"}, "notes_on_the_results": {"notes": ["The conductivity isn't settled, since the fitted force constants give imaginary phonons, among them a long sound wave of 2i cm⁻¹ at q = (1/5, 0, −1/7) (in the Brillouin zone of Cm), moving the atoms mostly along b, with 56% of its kinetic energy on Se (19% on Se2 and 19% on Se1), 30% on Te and 13% on Si, which may be the fit's error or a real instability.", "With the imaginary modes simply left out, phono3py gives 3.6 W/(m K) at 300 K, as a mean over directions, with principal values from 0.72 to 9.3. That is by relaxation times and tunnelling, and without four-phonon scattering. It may be far off, and counts as no value. In our test in DFT, five real crystals with modes of up to 110i cm⁻¹ came out at 0.3 to 1.9 times their measured conductivities.", "In its harmonic spectrum, by frozen waves, a mode at Γ or on the zone's boundary is too soft, beside the calculation's noise, to be sure of its frequency or that it's real."]}, "run_times": {"this_property": ["Drawing of randomly displaced supercells: 1 s on 4 vCPUs (AMD EPYC).", "r²SCAN+rVV10 single point, 126 runs: from 7 s (24 atoms, 12 k-points) to 19 s (30 atoms, 16 k-points) on 16 vCPUs (AMD EPYC), summing to 23 min.", "r²SCAN+rVV10 single point, 122 runs: from 14 s (18 atoms, 9 k-points) to 30 s (30 atoms, 6 k-points) on 4 vCPUs (AMD EPYC), summing to 41 min.", "r²SCAN DFPT permittivity and Born charges with their ground state (6 atoms, 96 k-points, further k-points of its own for the field's response): 24 s on 16 vCPUs (AMD EPYC).", "phono3py, harmonic phonons, after a fit of force constants to given forces (6 atoms, 2,002 q-points): 48 s on 16 vCPUs (Intel Xeon).", "phono3py, phonon Boltzmann transport by relaxation times with three-phonon scattering, after a fit of force constants to given forces (6 atoms, 2,002 q-points): 3.2 min on 16 vCPUs (Intel Xeon).", "Together these used 10 vCPU-hours."]}}